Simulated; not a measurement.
{"formula": "Ga2S3", "space_group": "R-3m", "property": "large polarons", "method": {"name": "r²SCAN+rVV10, by Fröhlich's model and Feynman's solution of it, from the band masses, the Born charges and the vibrations at Γ, with the response to a field in r²SCAN", "program": "dft", "known_error": "In our tests on six simple semiconductors and halides, the electrons' coupling lay within 20% of the value that follows from measurements in five (listed by Devreese, arXiv:cond-mat/0004497) and was half of it in CuCl (whose measured phonon we took from memory), and holes, edges of d or f bands and compounds of Pb, Bi or Po weren't tested."}, "notes": ["Masses are in electron masses, at the polar phonons' energy from each band edge, and α is the Fröhlich coupling. The model leaves out short-range forces, which can trap a carrier whatever its α.", "Here k is in the reciprocal vectors of the cell that is given."], "caution": "Some of these results are doubtful; see the notes after them.", "values": {"electron_frohlich_coupling": null, "electron_polaron_binding_meV": null, "electron_polaron_mass_m_e": null, "hole_frohlich_coupling": null, "hole_polaron_binding_meV": null, "hole_polaron_mass_m_e": null, "mean_longitudinal_polar_phonon_meV": null}, "structure": {"cell": {"a": 3.527, "c": 26.258}, "sites": [["Ga", "6c", 0, 0, 0.3979], ["S", "3a", 0, 0, 0], ["S", "6c", 0, 0, 0.2256]], "relaxed_in": "r²SCAN+rVV10", "starting_structure": "a calculated one from the Materials Cloud three-dimensional crystals database, as copied in the data set Massive Atomic Diversity"}, "ground_state": {"method": "r²SCAN+rVV10", "program": "dft", "energy_above_hull_meV_per_atom": 144, "magnetic_order": "none"}, "notes_on_the_results": {"notes": ["A vibration at Γ is imaginary, at 175i cm⁻¹, so the crystal would distort. That vibration's kinetic energy is 87% S and 13% Ga.", "ε∞ is 8.37. What follows is for the undistorted crystal, and leaves out any vibration that stays imaginary with the long wave's own field. By the others, 1/ε∞ − 1/ε₀, as a mean over directions, is 0.0446. The longitudinal polar modes that screen most lie at about 41 meV. Of all this, only ε∞ counts as a value.", "Electrons, at the zone-boundary point k = (0.5, 0, 0.5): the conductivity mass is 0.25, and α uses ⟨√m⟩² = 0.27. Summed over the polar modes, α is 0.41, and with a mean phonon of 42 meV the length √(ħ/2mω) is 18.4 Å. The polaron is bound by 17.5 meV, and its mass is 0.27. With the band's anisotropy, the coupling is taken to add to the polaron's mass as α = 0.46 would in a round band. By direction and band, the masses run from about 0.16 to 0.57 or more, so one mass stands for them only roughly. None of these numbers for the electrons counts as a value, since the crystal would distort.", "Holes, at a point near k = (0.09, 0.09, 0): the conductivity mass is 0.86, and α uses ⟨√m⟩² = 1.2. Summed over the polar modes, α is 0.89, and with a mean phonon of 42 meV the length √(ħ/2mω) is 8.7 Å. The polaron is bound by 38.3 meV, and its mass is 1.1. With the band's anisotropy, the coupling is taken to add to the polaron's mass as α = 1.20 would in a round band. By direction and band, the masses run from about 0.37 to 4.1 or more, so one mass stands for them only roughly. At 0.33 Å⁻¹ from this edge the band is still within 0.01 eV of it, where even the heaviest fitted mass would put it 0.10 eV away. So these carriers are heavier along that way than the model takes them to be, and their values are rough. None of these numbers for the holes counts as a value, since the crystal would distort.", "With so narrow a calculated gap, ε∞ and a light band's mass can be far off, and the polarons' values with them.", "The remaining notes are on the crystal's structure and ground state.", "The crystal lies 144 meV per atom above another structure of this formula, a measured one (COD 8101056) in space group Cc.", "At its size, the gap in r²SCAN+rVV10 is typically 20 to 40% too narrow, by our tests, and can be under half the real one."]}, "run_times": {"this_property": ["r²SCAN+rVV10 finite-difference Γ-point phonons with their ground state (5 atoms, 338 k-points): 27 s on 4 vCPUs (AMD EPYC 9R45).", "r²SCAN DFPT permittivity and Born charges with their ground state (5 atoms, 338 k-points, further k-points of its own for the field's response): 69 s on 4 vCPUs (Intel Xeon 6975P-C).", "r²SCAN+rVV10 single point with band energies, 6 runs (5 atoms, 338 k-points): from 5 s (bands at 1 k-point) to 10 s (bands at 197 k-points) on 4 vCPUs (AMD EPYC), summing to 38 s.", "Together these used 8.9 vCPU-minutes."]}}